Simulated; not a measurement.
{"formula": "SrInAlS4", "space_group": "Cmcm", "property": "infrared spectrum", "method": {"name": "r²SCAN+rVV10, from the harmonic vibrations at Γ and the Born charges, with the response to a field in r²SCAN", "program": "dft", "known_error": "In our tests of r²SCAN on 200 measured infrared and Raman lines of 41 crystals, half of the frequencies were within 1.6% and nine in ten within 7%, soft ones worst, but no intensity was compared with a measurement."}, "notes": ["By symmetry, the optical modes are 6Ag + 5B1g + 2B2g + 5B3g, seen in Raman spectra alone; 6B1u + 7B2u + 5B3u, seen in infrared spectra alone; and 3Au, seen in neither.", "Only a few kinds of bond are examined in naming a mode's motion, so it may also stretch others.", "The lines are at their harmonic, transverse frequencies. Stability away from Γ wasn't calculated. Intensities are areas, averaged over directions and for a mole of the formula as it's written. A relative one has the largest as 100, and is null where symmetry forbids the line. Brackets give the direction of the field that is absorbed. Only the main shares of the kinetic energy are given.", "The remaining notes are on the crystal's structure and ground state.", "The gap in r²SCAN+rVV10 is typically 20 to 30% too narrow, by our tests."], "structure": {"cell": {"a": 7.829, "b": 11.825, "c": 7.798}, "sites": [["Sr", "4a", 0, 0, 0], ["In", "4c", 0, 0.3578, 0.25], ["Al", "4c", 0, 0.6383, 0.25], ["S", "8f", 0, 0.2486, 0.518], ["S", "8g", 0.2196, 0.5122, 0.25]], "relaxed_in": "r²SCAN+rVV10", "starting_structure": "a calculated one from the Alexandria database"}, "values": {"infrared_active_lines": 18, "strongest_line_cm-1": 418, "its_intensity_km_per_mol": 634, "total_intensity_km_per_mol": 2694, "highest_polar_longitudinal_frequency_cm-1": 496, "lines": [{"frequency_cm-1": 24, "symmetry": "Au", "relative_intensity": null, "raman_active": false, "kinetic_energy": "S 76%, Sr 24%"}, {"frequency_cm-1": 38, "symmetry": "B3g", "relative_intensity": null, "raman_active": true, "kinetic_energy": "In 62%, S 28%"}, {"frequency_cm-1": 58, "symmetry": "B1g", "relative_intensity": null, "raman_active": true, "kinetic_energy": "In 74%, S 24%"}, {"frequency_cm-1": 64, "symmetry": "B3u (∥ a)", "relative_intensity": 13, "raman_active": false, "kinetic_energy": "S 74%, In 18%"}, {"frequency_cm-1": 64, "symmetry": "B1u (∥ c)", "relative_intensity": 0, "raman_active": false, "kinetic_energy": "Sr 50%, In 30%, S 20%"}, {"frequency_cm-1": 81, "symmetry": "Ag", "relative_intensity": null, "raman_active": true, "kinetic_energy": "In 66%, S 26%"}, {"frequency_cm-1": 84, "symmetry": "Au", "relative_intensity": null, "raman_active": false, "kinetic_energy": "Sr 55%, S 45%"}, {"frequency_cm-1": 89, "symmetry": "B1u (∥ c)", "relative_intensity": 0, "raman_active": false, "kinetic_energy": "Sr 82%"}, {"frequency_cm-1": 106, "symmetry": "B3u (∥ a)", "relative_intensity": 2, "raman_active": false, "kinetic_energy": "In 36%, Sr 30%, S 22%"}, {"frequency_cm-1": 113, "symmetry": "B1g", "relative_intensity": null, "raman_active": true, "kinetic_energy": "S 79%"}, {"frequency_cm-1": 125, "symmetry": "B2g", "relative_intensity": null, "raman_active": true, "kinetic_energy": "S 100%"}, {"frequency_cm-1": 126, "symmetry": "B2u (∥ b)", "relative_intensity": 5, "raman_active": false, "kinetic_energy": "Sr 61%, In 30%"}, {"frequency_cm-1": 147, "symmetry": "B2u (∥ b)", "relative_intensity": 8, "raman_active": false, "kinetic_energy": "Sr 82%"}, {"frequency_cm-1": 155, "symmetry": "B2g", "relative_intensity": null, "raman_active": true, "kinetic_energy": "S 100%"}, {"frequency_cm-1": 163, "symmetry": "B1g", "relative_intensity": null, "raman_active": true, "kinetic_energy": "S 62%, Al 38%"}, {"frequency_cm-1": 175, "symmetry": "B3g", "relative_intensity": null, "raman_active": true, "kinetic_energy": "S 75%, Al 16%"}, {"frequency_cm-1": 182, "symmetry": "B1u (∥ c)", "relative_intensity": 31, "raman_active": false, "kinetic_energy": "S 58%, Sr 31%"}, {"frequency_cm-1": 187, "symmetry": "Ag", "relative_intensity": null, "raman_active": true, "kinetic_energy": "S 64%, Al 22%"}, {"frequency_cm-1": 195, "symmetry": "B2u (∥ b)", "relative_intensity": 16, "raman_active": false, "kinetic_energy": "S 36%, Sr 26%, In 23%"}, {"frequency_cm-1": 198, "symmetry": "B3u (∥ a)", "relative_intensity": 13, "raman_active": false, "kinetic_energy": "Sr 39%, S 38%, Al 21%"}, {"frequency_cm-1": 212, "symmetry": "Au", "relative_intensity": null, "raman_active": false, "kinetic_energy": "S 79%, Sr 21%"}, {"frequency_cm-1": 221, "symmetry": "B1u (∥ c)", "relative_intensity": 0, "raman_active": false, "kinetic_energy": "S 53%, Al 23%"}, {"frequency_cm-1": 238, "symmetry": "B3g", "relative_intensity": null, "raman_active": true, "kinetic_energy": "S 79%"}, {"frequency_cm-1": 261, "symmetry": "B3u (∥ a)", "relative_intensity": 21, "raman_active": false, "kinetic_energy": "S 87%"}, {"frequency_cm-1": 265, "symmetry": "B1g", "relative_intensity": null, "raman_active": true, "kinetic_energy": "S 89%"}, {"frequency_cm-1": 286, "symmetry": "Ag", "relative_intensity": null, "raman_active": true, "kinetic_energy": "S 84%"}, {"frequency_cm-1": 301, "symmetry": "B1u (∥ c)", "relative_intensity": 32, "raman_active": false, "kinetic_energy": "S 82%, In 16%"}, {"frequency_cm-1": 301, "symmetry": "B3g", "relative_intensity": null, "raman_active": true, "kinetic_energy": "S 82%, In 18%"}, {"frequency_cm-1": 307, "symmetry": "B2u (∥ b)", "relative_intensity": 0, "raman_active": false, "kinetic_energy": "S 96%"}, {"frequency_cm-1": 323, "symmetry": "B2u (∥ b)", "relative_intensity": 48, "raman_active": false, "kinetic_energy": "S 79%"}, {"frequency_cm-1": 324, "symmetry": "Ag", "relative_intensity": null, "raman_active": true, "kinetic_energy": "S 92%"}, {"frequency_cm-1": 364, "symmetry": "B2u (∥ b)", "relative_intensity": 0, "raman_active": false, "kinetic_energy": "S 97%"}, {"frequency_cm-1": 369, "symmetry": "Ag", "relative_intensity": null, "raman_active": true, "kinetic_energy": "S 99%"}, {"frequency_cm-1": 399, "symmetry": "B1g", "relative_intensity": null, "raman_active": true, "kinetic_energy": "Al 53%, S 46%", "motion": "stretches Al–S"}, {"frequency_cm-1": 401, "symmetry": "B3u (∥ a)", "relative_intensity": 70, "raman_active": false, "kinetic_energy": "Al 57%, S 42%", "motion": "stretches Al–S"}, {"frequency_cm-1": 418, "symmetry": "B1u (∥ c)", "relative_intensity": 100, "raman_active": false, "kinetic_energy": "Al 61%, S 39%", "motion": "stretches Al–S"}, {"frequency_cm-1": 427, "symmetry": "B3g", "relative_intensity": null, "raman_active": true, "kinetic_energy": "Al 63%, S 37%", "motion": "stretches Al–S"}, {"frequency_cm-1": 458, "symmetry": "Ag", "relative_intensity": null, "raman_active": true, "kinetic_energy": "Al 64%, S 35%", "motion": "stretches Al–S"}, {"frequency_cm-1": 463, "symmetry": "B2u (∥ b)", "relative_intensity": 64, "raman_active": false, "kinetic_energy": "Al 64%, S 36%", "motion": "stretches Al–S"}]}, "ground_state": {"method": "r²SCAN+rVV10", "program": "dft", "energy_above_hull_meV_per_atom": 97, "magnetic_order": "none"}, "notes_on_the_results": {"notes": ["The Born charges, as means over directions and each element's atoms, are 2.69 for Sr, 2.70 for In, 2.47 for Al and −1.96 for S. A line's dipole needn't follow from the mean Born charges, since their principal values run from 2.13 to 3.12 for Sr, from 2.17 to 3.17 for In, from 1.84 to 3.00 for Al and from −2.78 to −0.89 for S."]}, "run_times": {"this_property": ["r²SCAN+rVV10 finite-difference Γ-point phonons with their ground state (14 atoms, 48 k-points): 74 s on 16 vCPUs (Intel Xeon).", "r²SCAN DFPT permittivity and Born charges with their ground state (14 atoms, 48 k-points, further k-points of its own for the field's response): 37 s on 16 vCPUs (Intel Xeon).", "Together these used 30 vCPU-minutes."]}}